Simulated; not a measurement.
{"formula": "CaMnSiO4(OH)", "space_group": "P2_12_12_1", "property": "dielectric response", "method": {"name": "r²SCAN+U (U = 1.7 eV on Mn) finite displacements for the vibrations and the Born charges, by forces and Berry phases, and HSE06 perturbation theory for the electronic permittivity, at 0 K, in its magnetic order", "program": "dft", "known_error": "In our tests of this method on magnetic insulators in which HSE06 gave a value, most of them with a U, the electronic permittivity was typically 5% from the measured one (12 crystals, whose mean errors reached 10%), and the static one typically 7% (15, many measured at room temperature, whose mean errors reached 21%), but no tested crystal was molecular or hydrogen-bonded."}, "notes": ["Perturbation theory here doesn't take r²SCAN with spin, so the electronic permittivity is HSE06's, on the same structure.", "Any group that turns in the real crystal, and would add to the static permittivity, is held here in one orientation.", "The indices and the reflectance, at normal incidence, hold well below the gap and above the vibrations, and the polarisability is by Clausius and Mossotti's relation. A single permittivity is a mean over directions, and the single index and the reflectance follow from the mean electronic permittivity. The principal indices are listed lowest first, and the birefringence is their spread.", "Tensors have x along a and y in the plane of a and b, and a Born tensor is that of the atom at its site's listed position, with a row for each direction of the field. An element's sites are numbered in the structure's order.", "The listed frequencies are harmonic, at Γ and transverse, with each degenerate set given once. Stability away from Γ wasn't calculated.", "The static permittivity is for a cell that keeps its shape, so it leaves out any part from a piezoelectric strain.", "The remaining notes are on the crystal's structure and ground state.", "In our tests on oxides, the gap in r²SCAN with a U missed measured ones by 0.5 eV on average, and was about as often too wide as too narrow.", "r²SCAN+U can choose the wrong magnetic order, or give one to a crystal that really has none."], "caution": "Some of these results are doubtful; see the notes after them.", "values": {"static_permittivity": 9.85, "electronic_permittivity": 3.47, "ionic_permittivity": 6.38, "refractive_index": 1.86, "principal_refractive_indices": [1.814, 1.838, 1.931], "birefringence": 0.117, "reflectance_below_the_gap": 0.091, "electronic_polarisability_Å3_per_formula_unit": 9.95, "static_permittivity_tensor": [[10.2, 0, 0], [0, 10.3, 0], [0, 0, 9.03]], "electronic_permittivity_tensor": [[3.73, 0, 0], [0, 3.29, 0], [0, 0, 3.38]], "born_charges_e": [{"site": "Ca", "mean": 2.45, "tensor": [[2.32, 0.02, 0.05], [0.04, 2.35, -0.3], [0.01, -0.27, 2.68]]}, {"site": "Mn", "mean": 3.14, "tensor": [[4.11, 0.93, -0.14], [0.09, 2.49, 0.08], [0.15, 0.04, 2.83]]}, {"site": "H", "mean": 0.96, "tensor": [[0.32, -0.21, -0.07], [-0.31, 1.97, 0.73], [-0.09, 0.55, 0.58]]}, {"site": "Si", "mean": 3.39, "tensor": [[3.21, 0.05, -0.02], [0.22, 3.33, -0.39], [0.08, -0.19, 3.65]]}, {"site": "O1", "mean": -2.14, "tensor": [[-3.0, 0.02, 0.04], [0.07, -1.96, 0.08], [0, 0.07, -1.46]]}, {"site": "O2", "mean": -2.06, "tensor": [[-1.73, 0.03, 0.06], [0.07, -2.43, -0.65], [0.05, -0.56, -2.02]]}, {"site": "O3", "mean": -1.91, "tensor": [[-1.26, -0.06, 0.05], [-0.05, -2.63, -0.66], [0.03, -0.56, -1.85]]}, {"site": "O4", "mean": -1.91, "tensor": [[-2.02, -0.1, -0.43], [-0.05, -1.52, -0.33], [-0.52, -0.26, -2.19]]}, {"site": "O5", "mean": -1.92, "tensor": [[-1.95, 0.05, 0.45], [0.08, -1.59, 0.34], [0.52, 0.26, -2.22]]}], "infrared_active_frequencies_cm-1": [126, 134, 143, 154, 162, 164, 173, 183, 191, 192, 194, 202, 216, 217, 224, 229, 230, 240, 248, 250, 254, 263, 264, 270, 278, 286, 291, 326, 330, 340, 348, 353, 362, 365, 376, 384, 393, 417, 429, 430, 439, 448, 470, 471, 500, 510, 510, 526, 526, 529, 531, 537, 575, 592, 597, 609, 616, 812, 814, 823, 847, 863, 875, 899, 904, 904, 911, 916, 983, 1022, 1029, 1040, 1079, 1080, 1100, 2473, 2477, 2547], "permittivity_that_each_adds": [0.03, 0.0, 0.0, 0.04, 0.29, 0.05, 0.04, 0.05, 0.81, 0.06, 0.35, 0.0, 0.02, 0.0, 0.0, 0.07, 0.03, 0.01, 0.05, 0.21, 0.0, 0.1, 0.01, 0.39, 0.03, 0.0, 0.27, 0.14, 0.09, 0.01, 0.0, 0.14, 0.28, 0.1, 0.06, 0.02, 0.0, 0.0, 0.39, 0.08, 0.1, 0.07, 0.01, 0.43, 0.0, 0.0, 0.03, 0.05, 0.13, 0.02, 0.01, 0.11, 0.26, 0.01, 0.07, 0.09, 0.01, 0.0, 0.0, 0.02, 0.06, 0.04, 0.02, 0.12, 0.01, 0.15, 0.04, 0.07, 0.0, 0.03, 0.0, 0.02, 0.0, 0.01, 0.01, 0.01, 0.12, 0.0], "other_optical_frequencies_cm-1": [132, 139, 147, 154, 174, 195, 203, 231, 250, 271, 277, 325, 356, 386, 414, 442, 478, 521, 554, 575, 806, 873, 879, 903, 1022, 1096, 2513], "highest_polar_longitudinal_frequency_cm-1": 2620}, "measured": ["Measured: refractive index 1.855 (mozartite, at 589 nm, middle principal value).", "Measured: refractive index 1.84 (mozartite, at 589 nm, least principal value)."], "structure": {"cell": {"a": 5.856, "b": 7.237, "c": 8.714}, "sites": [["Ca", "4a", 0.0203, 0.1224, 0.3222], ["Mn", "4a", 0.2468, 0.2567, 0.9966], ["H", "4a", 0.0259, 0.9277, 0.9757], ["Si", "4a", 0.0114, 0.6315, 0.8185], ["O", "4a", 0.0024, 0.1071, 0.0591], ["O", "4a", 0.0096, 0.9566, 0.5643], ["O", "4a", 0.0793, 0.7992, 0.9408], ["O", "4a", 0.2271, 0.1599, 0.7751], ["O", "4a", 0.2382, 0.6236, 0.7092]], "relaxed_in": "r²SCAN+U (U = 1.7 eV on Mn)", "starting_structure": "a measured one from the Crystallography Open Database"}, "ground_state": {"method": "r²SCAN+U", "program": "dft", "energy_above_hull_meV_per_atom": 0, "magnetic_order": "ferromagnetic"}, "notes_on_the_results": {"notes": ["Of the 6.38 that the ions add to the mean permittivity, 0.81 comes from the vibration at 191 cm⁻¹ (kinetic energy 48% Ca and 38% O). The lowest vibration that adds 0.1 or more is at 162 cm⁻¹ (49% Ca, 37% Mn and 13% O), and adds 0.29. The polar vibrations' mean frequency, weighted by what each adds and taken over inverse squares, is 278 cm⁻¹.", "The lowest optical vibration's kinetic energy is 39% O, 36% Ca and 19% Mn, and the highest one's 92% H.", "A proton lies in a short hydrogen bond, which harmonic vibrations describe poorly.", "Where the gap without exact exchange is narrow or closed, as it is here, HSE06's electronic permittivity can be far off.", "For comparison, the crystal was relaxed again and calculated wholly in PBEsol, with a U of 3.9 eV on Mn. Its volume there is 0.8% smaller. Its gap on the k-mesh is then 1.26 eV. That gives a mean electronic permittivity of 4.10 and a static one of 13.0, with the lowest vibration at 121 cm⁻¹. That relaxation, and any run in PBEsol with phonons or Berry phases, count in this record's times, but not in its values.", "The remaining notes are on the crystal's structure and ground state.", "The gap depends on the magnetic order: on the k-points of the final runs in r²SCAN+U, an order with opposed spins at +1.3 meV per Mn has a gap about 0.3 eV wider than the given order's."]}, "run_times": {"this_property": ["r²SCAN+U finite-difference Γ-point phonons with their ground state (36 atoms, 54 k-points, spin-polarised): 29 min on 16 vCPUs (Intel Xeon).", "r²SCAN+U single point with Berry-phase polarisation, 55 runs (36 atoms, 80 k-points, spin-polarised): 23 s to 2.4 min each on 16 vCPUs, summing to 49 min.", "HSE06 single point (36 atoms, 18 k-points, spin-polarised): 6.0 min on 16 vCPUs (Intel Xeon).", "HSE06 DFPT permittivity and Born charges with their ground state (36 atoms, 18 k-points, further k-points of its own for the field's response, spin-polarised): 11 min on 32 vCPUs (Intel Xeon).", "PBEsol+U single point, 2 runs (36 atoms, 24 k-points, spin-polarised): 20 to 24 s each on 4 vCPUs (AMD EPYC).", "PBEsol+U single point (36 atoms, 120 k-points, spin-polarised): 24 s on 16 vCPUs (AMD EPYC).", "PBEsol+U search for the lowest filling of the orbitals (36 atoms, 8 k-points, spin-polarised, light settings): 23 s on 4 vCPUs (Intel Xeon).", "PBEsol+U relaxation (36 atoms, 24 k-points, spin-polarised, 8 steps): 29 s on 16 vCPUs (Intel Xeon).", "PBEsol+U single point with band energies, 2 runs (36 atoms, 120 k-points, spin-polarised): 63 s (bands at 8 k-points) and 1.7 min (bands at 53 k-points) on 16 vCPUs (Intel Xeon).", "PBEsol+U DFPT Γ-point phonons, permittivity and Born charges with their ground state (36 atoms, 72 k-points, further k-points of its own for the field's response, spin-polarised): 4.7 min on 16 vCPUs (AMD EPYC).", "Together these used 31 vCPU-hours."]}}